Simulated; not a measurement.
{"formula": "RbAuP", "space_group": "Cmce", "property": "electric field gradients and quadrupole couplings", "method": {"name": "r²SCAN+rVV10", "program": "dft", "known_error": "These runs use's own PAW data, which differ from the ground state's."}, "notes": ["The gradients are for atoms at rest. Vzz is the tensor's principal value of largest size. A coupling is the size of eQVzz/h, for the isotope's tabulated quadrupole moment Q (Stone, IAEA, INDC(NDS)-0833, 2021).", "Spin–orbit coupling is left out, which can move the gradients at and beside Au. In our tests it moved some heavy elements' by next to nothing, and Bi's in Bi₂Se₃ by over half."], "caution": "Some of these results are doubtful; see the notes after them.", "structure": {"cell": {"a": 6.628, "b": 12.233, "c": 8.166}, "sites": [["Rb", "8f", 0, 0.147, 0.1212], ["Au", "8e", 0.25, 0.4084, 0.25], ["P", "8f", 0, 0.088, 0.5414]], "relaxed_in": "r²SCAN+rVV10", "starting_structure": "a guess, made by putting other elements into another crystal's structure, and relaxing or resizing it with learned potentials"}, "values": {"sites": {"Rb": {"Vzz_1e21_V_per_m2": -2.6, "asymmetry": 0.87, "isotope": "87Rb", "quadrupole_coupling_size_MHz": 8.39, "highest_NQR_line_MHz": 4.69}, "Au": {"Vzz_1e21_V_per_m2": -70.3, "asymmetry": 0.31, "Vzz_axis": "towards a neighbouring P", "isotope": "197Au", "quadrupole_coupling_size_MHz": 929, "highest_NQR_line_MHz": 472}, "P": {"Vzz_1e21_V_per_m2": 7.39, "asymmetry": 0.48}}}, "ground_state": {"method": "r²SCAN+rVV10", "program": "dft", "energy_above_hull_meV_per_atom": 0, "magnetic_order": "none"}, "notes_on_the_results": {"notes": ["By Löwdin's projections in the DFT code, Au's d orbitals hold 9.71 electrons, and dxy + dx²−y² − (dxz + dyz)/2 − dz² is +0.22, with z along the axis of Vzz. These counts move charge from anions to cations, so they compare only between sites with like neighbours, and to about 0.03 electron. A positive imbalance makes Vzz more positive, but uneven p orbitals, which aren't counted, often outweigh it.", "The gradient at Au is less sure than the known error says. Those of linear gold(I) were 11 to 38% too small, and those of square-planar gold(III) up to 1.9 mm/s off, most of all where the measured one is near zero.", "Where the asymmetry is near 1, Vzz's sign and axis say little.", "The remaining notes are on the crystal's structure and ground state.", "At its size, the gap in r²SCAN+rVV10 is typically 20 to 40% too narrow, by our tests, and can be under half the real one."]}, "run_times": {"this_property": ["r²SCAN+rVV10 single point with electric field gradients (12 atoms, 144 k-points): 29 s on 4 vCPUs (Intel Xeon).", "r²SCAN+rVV10 single point (12 atoms, 144 k-points): 65 s on 4 vCPUs (Intel Xeon).", "Together these used 6.3 vCPU-minutes."]}}